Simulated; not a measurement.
{"formula": "ScNbIr2Sb2", "space_group": "Pmn2_1", "property": "band gap", "method": {"name": "HSE06, without phonons or spin–orbit coupling, but for the values that name the coupling", "program": "dft", "known_error": "In our tests on nine compounds of Pd, Pt or Ir without moments, none an oxide, fluoride or chloride, HSE06 missed the measured gap by 0.3 eV on average, either way."}, "notes": ["In our tests on eight semiconductors of Ru or Ir, HSE06's gaps were 0.3 eV wider than measured on average, and r²SCAN's were the nearer in six.", "HSE06's band edges were sought on its k-mesh, at points where the ground state's bands lie at or near their edges, and where its own levels pointed to a narrower gap. So a place that symmetry doesn't fix is usually taken from those bands, and is only rough.", "The change that spin–orbit coupling makes to the gap is from HSE06 made self-consistent with it.", "Coordinates of k are in the reciprocal axes of the conventional cell."], "values": {"band_gap_eV": 1.03, "gap_type": "indirect", "valence_top_at": "Γ", "conduction_bottom_at": "near k = (0.45, 0, 0)", "least_direct_gap_eV": 1.46, "least_direct_gap_at": "Γ", "band_gap_with_spin_orbit_eV": 0.93, "least_direct_gap_with_spin_orbit_eV": 1.38}, "structure": {"cell": {"a": 4.424, "b": 8.835, "c": 6.245}, "sites": [["Sc", "2a", 0, 0.1246, 0], ["Nb", "2a", 0, 0.6238, 0.0133], ["Ir", "2a", 0, 0.3851, 0.2717], ["Ir", "2a", 0, 0.8622, 0.2421], ["Sb", "2a", 0, 0.1197, 0.4971], ["Sb", "2a", 0, 0.6308, 0.5179]], "relaxed_in": "r²SCAN", "starting_structure": "a calculated one from the Open Quantum Materials Database"}, "ground_state": {"method": "r²SCAN", "program": "dft", "energy_above_hull_meV_per_atom": 0, "band_gap_eV": 0.62, "band_gap_with_spin_orbit_eV": 0.54, "magnetic_order": "none"}, "run_times": {"this_property": ["HSE06 single point with band energies, 2 runs (12 atoms): 20 s (16 k-points, bands at 1 k-point) and 2.0 min (90 k-points, bands at 5 k-points) on 16 vCPUs (AMD EPYC).", "HSE06+SOC single point with band energies (12 atoms, 16 k-points, bands at 1 k-point): 2.5 min on 16 vCPUs (AMD EPYC).", "Together these used 77 vCPU-minutes."]}}